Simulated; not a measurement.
{"formula": "SrRh6Sn6", "space_group": "Immm", "property": "plasma frequency and Fermi velocity", "method": {"name": "r²SCAN", "program": "The DFT code and BoltzTraP2 26.3.1", "known_error": "In our tests on 28 metals, its plasma frequencies missed the measured ones by 13% in the median and were mostly too high, most of all in the magnets Fe and FeSn, at 1.7 and 2.6 times the measured."}, "notes": ["BoltzTraP2 interpolated the bands from 2902 irreducible k-points. The sums over the Fermi surface are at 300 K, without spin–orbit coupling. The plasma frequency is Drude's, unscreened. All electrons are taken to have one mean free path λ, which isn't calculated. Correlations that make electrons heavier are left out."], "structure": {"cell": {"a": 5.671, "b": 8.726, "c": 9.806}, "sites": [["Sr", "2a", 0, 0, 0], ["Rh", "4h", 0, 0.2482, 0.5], ["Rh", "8k", 0.25, 0.25, 0.25], ["Sn", "4g", 0, 0.3398, 0], ["Sn", "4i", 0, 0, 0.3366], ["Sn", "4j", 0.5, 0, 0.1705]], "relaxed_in": "r²SCAN", "starting_structure": "a calculated one from the Alexandria database"}, "values": {"plasma_frequency_eV": 3.91, "rms_fermi_velocity_1e5_m_per_s": 6.12, "resistivity_times_mean_free_path_1e-16_ohm_m2": 22.0, "lowest_plasma_frequency_eV": 1.81, "highest_plasma_frequency_eV": 6.24, "resistivity_times_mean_free_path_along_best_axis_1e-16_ohm_m2": 9.08, "resistivity_times_mean_free_path_along_worst_axis_1e-16_ohm_m2": 84.5}, "ground_state": {"method": "r²SCAN", "program": "dft", "energy_above_hull_meV_per_atom": 38, "magnetic_order": "none"}, "notes_on_the_results": {"notes": ["The plasma frequency is 6.24 eV along b, 1.94 along a and 1.81 along c, with a root mean square of 3.91. On their own k-mesh, these sums have 0.29 states per eV and atom at the Fermi level.", "The resistivity times λ is 9.08 × 10⁻¹⁶ Ω m² along b, 69.4 along a and 84.5 along c, with a harmonic mean of 22.0."]}, "run_times": {"this_property": ["r²SCAN single point with band energies, 11 runs (13 atoms, 180 k-points): from 14 s (bands at 71 k-points) to 88 s (bands at 967 k-points) on 16 vCPUs (Intel Xeon), summing to 9.7 min.", "BoltzTraP2, band interpolation and Boltzmann transport, 5 runs (13 atoms, 5 bands): from 3 s (71 irreducible k-points) to 47 s (2,902 irreducible k-points) on 4 vCPUs (AMD EPYC), summing to 67 s.", "Together these used 2.6 vCPU-hours."]}}